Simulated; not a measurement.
{"formula": "BaO3", "space_group": "Aea2", "property": "surface energy and band edges", "of": {"face": "(0 1 1)", "terminations": ["half a plane of O, with half a plane of Ba at 0.16 Å and O at 1.35 Å beneath it as cut", "half a plane of Ba, with half a plane of O at 0.16 Å and O at 1.19 Å beneath it as cut"]}, "method": {"name": "r²SCAN on a slab, with HSE06 for the band edges that are marked so", "program": "dft", "known_error": "In our tests on ten faces, ionisation energies were on average 0.4 eV off in HSE06 and 0.8 in r²SCAN, and up to 1.1 and 1.7 too low (MgO), and seven faces' affinities 0.3 and 0.4 eV off on average, and up to 0.9 and 1.2; the surface energy is untested."}, "notes": ["The band edges given are the crystal's own.", "Broken O–O bonds may be left dangling, and a face that rebonds can have a far lower energy and other band edges.", "The surface stress is rough: in our test on one face of a metal, it went from 0.8 to 1.9 N/m with the mesh and the thickness.", "The cut isn't flat, but goes round some atoms.", "The cut breaks 19.5 Ba–O (2.69 to 2.99 Å) and 1.8 O–O (1.45 Å) bonds per nm², for the two new faces together.", "The slab's two sides differ, so its energy and stress are their means, and any pair of numbers is in the order of the terminations.", "The slab is bare and stoichiometric. A learned potential (PET-OMat) chose its cut and starting positions, from which r²SCAN relaxed it, with its middle held. A reconstruction may have been missed.", "The remaining notes are on the crystal's structure and ground state.", "The gap in r²SCAN is typically 20 to 30% too narrow, by our tests."], "caution": "Some of these results are doubtful; see the notes after them.", "structure": {"cell": {"a": 5.863, "b": 7.225, "c": 6.33}, "sites": [["Ba", "4a", 0, 0, 0], ["O", "4a", 0, 0, 0.4721], ["O", "8b", 0.093, 0.1436, 0.6061]], "relaxed_in": "r²SCAN", "starting_structure": "a calculated one from the Open Quantum Materials Database", "slab": {"atoms": 80, "thickness_A": 23.8, "surface_cell": {"a": 7.58, "b": 7.58, "gamma": 78.6}}}, "values": {"mean_surface_energy_J_per_m2": 0.71, "ionisation_energy_eV": [4.15, 3.59], "electron_affinity_eV": [1.16, 0.6], "ionisation_energy_hse06_eV": [4.75, 4.24], "electron_affinity_hse06_eV": [0.26, -0.25], "work_function_eV": [4.11, 3.55], "mean_tensile_surface_stress_averaged_over_directions_N_per_m": -0.2, "outer_atoms_move_out_from_slab_middle_A": [{"O": {"least": -0.18, "greatest": 0.07}}, {"Ba": -0.06}]}, "ground_state": {"method": "r²SCAN", "program": "dft", "energy_above_hull_meV_per_atom": 103, "magnetic_order": "none"}, "notes_on_the_results": {"notes": ["Relaxing moves O atoms by up to 1.1 Å, so the values are of a face that has rearranged, and may no longer end as it was cut.", "The slab has next to no gap, because its faces have states of their own or charge passes between them. Moments or a larger reconstruction could open a gap and lower the energy.", "HSE06 was run on a mesh that is coarse for a slab with no gap, so its band edges are less sure.", "The surface stress isn't converged with thickness: a thinner slab gives 0.0 N/m.", "Another cut of this face gives 0.66 J/m², as the mean of its two sides."]}, "run_times": {"this_property": ["The learned potential PET-OMat, first guess at the structure, which DFT may not use (8 atoms): 9 s on 4 vCPUs (Intel Xeon).", "The learned potential PET-OMat, screening and relaxations of candidate slabs, 3 runs (at most 128 atoms): from 47 s (1 face) to 5.3 min (12 faces) on 16 vCPUs (AMD EPYC), summing to 7.8 min.", "r²SCAN relaxation in a fixed cell, 2 runs (cell with vacuum): 61 s (32 atoms, 9 k-points, 6 steps) and 3.7 min (24 atoms, 16 k-points, 7 steps) on 4 vCPUs.", "r²SCAN single point, 4 runs: from 5 s (8 atoms, 5×5×5 k-mesh) to 55 s (32 atoms, 16 k-points, cell with vacuum) on 4 vCPUs, summing to 2.0 min.", "r²SCAN relaxation in a fixed cell, 8 runs (cell with vacuum): from 27 s (48 atoms, 9 k-points, 3 steps) to 4.8 min (80 atoms, 25 k-points, 8 steps) on 16 vCPUs, summing to 15 min.", "r²SCAN single point, 12 runs: from 21 s (16 atoms, 896 k-points) to 10 min (80 atoms, 64 k-points, cell with vacuum) on 16 vCPUs, summing to 39 min.", "r²SCAN single point, 4 runs: from 13 s (24 atoms, 9 k-points, cell with vacuum) to 78 s (48 atoms, 16 k-points, cell with vacuum) on 4 vCPUs (Intel Xeon), summing to 2.0 min.", "r²SCAN single point with band energies, 3 runs (cell with vacuum): from 40 s (32 atoms, 25 k-points, bands at 38 k-points) to 6.7 min (80 atoms, 64 k-points, bands at 20 k-points) on 16 vCPUs (Intel Xeon), summing to 8.7 min.", "r²SCAN single point with band energies (8 atoms, 64 k-points, bands at 1 k-point): 9 s on 4 vCPUs (Intel Xeon 6975P-C).", "HSE06 single point (8 atoms, 64 k-points): 27 s on 16 vCPUs (Intel Xeon).", "HSE06 single point, 4 runs (cell with vacuum): from 17 s (32 atoms, 6 k-points) to 3.9 min (48 atoms, 9 k-points) on 16 vCPUs, summing to 8.2 min.", "Together these used 22 vCPU-hours.", "These runs were for 4 cuts of its faces together."]}}